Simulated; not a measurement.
{"formula": "RbUI2Br8", "space_group": "P-1", "property": "effective masses", "method": {"name": "r²SCAN+rVV10 without spin–orbit coupling or phonons, as the bare bands' conductivity masses, averaged over each edge's carriers at 300 K", "program": "The DFT code and BoltzTraP2 26.3.1"}, "notes": ["A carrier's mass is the harmonic mean over directions.", "The distance to the next band is the least at one k-point, among the states within 0.1 eV of the edge.", "The moments are held in their order, which a real crystal may have lost at 300 K. Another order, even of nearly the same energy, can halve or double a heavy mass.", "Values are capped at 50 mₑ. A heavier mass is only rough, and the interpolation's noise can make it far too light.", "In reality an actinide's 5f bands are much changed by spin–orbit coupling and by correlation, which are left out, so the figures for any edge that is made of them are only a rough guide.", "The remaining notes are on the crystal's structure and ground state.", "A partly filled 5f shell has several states in r²SCAN, and a calculation can end in one that is up to 0.1 eV per atom above the lowest, with another gap and another ranking of the magnetic orders.", "The ground state's moments on uranium are the spins alone, without the orbital moments that spin–orbit coupling brings. The real moments on uranium, and their order, may be quite different, or they may vanish.", "r²SCAN puts the filled 5f levels of uranium too high and the empty ones too low, so the real gap may be much wider than r²SCAN's, as it was by 1.5 to 2 eV in our tests of three dioxides.", "With spin–orbit coupling a gap in r²SCAN+rVV10 is usually too narrow, so it needn't be nearer the real one than the gap without.", "r²SCAN+rVV10 can choose the wrong magnetic order, or give one to a crystal that really has none."], "caution": "Some of these results are doubtful; see the notes after them.", "structure": {"cell": {"a": 7.484, "b": 7.633, "c": 8.902, "alpha": 100.28, "beta": 88.7, "gamma": 117.26}, "sites": [["Rb", "1a", 0, 0, 0], ["U", "1b", 0, 0, 0.5], ["I", "2i", 0.6686, 0.4708, 0.8064], ["Br", "2i", 0.2066, 0.8717, 0.6513], ["Br", "2i", -0.0964, 0.6856, 0.2741], ["Br", "2i", 0.339, 0.2166, 0.3584], ["Br", "2i", 0.3636, 0.7802, 1.0282]], "relaxed_in": "r²SCAN+rVV10", "starting_structure": "a calculated one from the Alexandria database"}, "values": {"electron_mass_mₑ": 3.1, "electron_masses_by_direction_mₑ": {"at 16° from [01−1]": 1.2, "at 26° from the normal to the bc plane": 7.7, "at 6° from [1−1−1]": "over 50"}, "electron_density_of_states_mass_mₑ": 4.2, "effective_density_of_conduction_states_at_300_K_per_cm3": 2.2e+20, "distance_to_the_next_conduction_band_of_its_spin_eV": 0.09, "hole_mass_mₑ": 8.3, "hole_masses_by_direction_mₑ": {"at 12° from a": 5.0, "at 21° from the normal to the ac plane": 8.0, "at 10° from the normal to the ab plane": 31}, "hole_density_of_states_mass_mₑ": 11, "effective_density_of_valence_states_at_300_K_per_cm3": 8.6e+20, "distance_to_the_next_valence_band_of_its_spin_eV": 0.0}, "ground_state": {"method": "r²SCAN+rVV10", "program": "dft", "energy_above_hull_meV_per_atom": 36, "magnetic_order": "antiferromagnetic"}, "notes_on_the_results": {"notes": ["Electrons: 1.21 mₑ at 16° from [01−1], 7.70 at 26° from the normal to the bc plane and 260 at 6° from [1−1−1], with a harmonic mean of 3.12. Their density-of-states mass, with all bands and valleys, is 4.25 mₑ. At the edge's own wavevector, the next band of its spin lies 0.16 eV higher. Among the states within 0.1 eV of the edge, that vertical distance falls to about 0.09 eV.", "The gap of these bands, 1.27 eV, is well under HSE06's, 2.16, so their edges may be other states than the real ones, or have other shapes.", "The magnetic cell is twice as large as the crystal's primitive cell. That folds the bands, so the next band can be the same one, brought from another wavevector.", "The remaining notes are on the crystal's structure and ground state.", "The crystal's relaxation moved far from the starting structure.", "The crystal's strongest bonds, judged by their lengths, formed layers before its relaxation, and now form a three-dimensional network.", "The spins lie 7.5 Å or more apart and hardly couple, so they would be paramagnetic at all but the lowest temperatures."], "on_the_method": {"known_error": "We have no test on magnets or on bands as narrow as its electrons' and holes', whose masses depend strongly on the functional, and whose real carriers often hop as small polarons."}}, "run_times": {"this_property": ["r²SCAN+rVV10 single point with band energies, 6 runs (24 atoms, 60 k-points, spin-polarised): from 83 s (bands at 1 k-point) to 5.2 min (bands at 320 k-points) on 16 vCPUs (Intel Xeon), summing to 21 min.", "BoltzTraP2, band interpolation and Boltzmann transport (24 atoms, 32 bands, 526 irreducible k-points): 8 s on 4 vCPUs (AMD EPYC).", "Together these used 5.5 vCPU-hours."]}}